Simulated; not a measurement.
{"formula": "Ca4As2Te", "space_group": "Fd-3m", "property": "effective masses", "method": {"name": "r²SCAN+rVV10 without spin–orbit coupling or phonons, as the bare bands' conductivity masses, averaged over each edge's carriers at 300 K", "program": "The DFT code and BoltzTraP2 26.3.1", "known_error": "In our tests against HSE06 with spin–orbit coupling, r²SCAN's mean masses were 8% off for the electrons of 12 semiconductors and 13% off for the holes of nine, which were mostly too light."}, "notes": ["The distance to the next band is the least at one k-point, among the states within 0.1 eV of the edge.", "Spin–orbit coupling on its heavy atoms can change the masses markedly.", "The remaining notes are on the crystal's structure and ground state.", "The gap in r²SCAN+rVV10 is typically 20 to 30% too narrow, by our tests."], "caution": "The crystal's structure or ground state is in some doubt; see the notes after the results.", "structure": {"origin_choice": 2, "cell": {"a": 12.483}, "sites": [["Ca", "32e", 0.2323, 0.2323, 0.2323], ["As", "16c", 0, 0, 0], ["Te", "8b", 0.375, 0.375, 0.375]], "relaxed_in": "r²SCAN+rVV10", "starting_structure": "a calculated one from the Alexandria database"}, "values": {"electron_mass_mₑ": 0.54, "electron_density_of_states_mass_mₑ": 0.51, "effective_density_of_conduction_states_at_300_K_per_cm3": 9.2e+18, "conduction_bottom_at": "Γ", "distance_to_the_next_conduction_band_eV": 0.83, "hole_mass_mₑ": 2.3, "hole_density_of_states_mass_mₑ": 8.5, "effective_density_of_valence_states_at_300_K_per_cm3": 6.2e+20, "valence_top_at": "L", "distance_to_the_next_valence_band_eV": 0.0}, "ground_state": {"method": "r²SCAN+rVV10", "program": "dft", "energy_above_hull_meV_per_atom": 107, "magnetic_order": "none"}, "notes_on_the_results": {"notes": ["The valence band comes within 0.02 eV of its top at Γ too.", "The remaining notes are on the crystal's structure and ground state.", "The crystal lies 107 meV per atom above another structure of this formula, one from our own calculations in space group I-42d."]}, "run_times": {"this_property": ["r²SCAN+rVV10 single point with band energies, 2 runs (14 atoms, 3×3×3 k-mesh): 8 s (bands at 1 k-point) and 15 s (bands at 10 k-points) on 4 vCPUs (AMD EPYC).", "r²SCAN+rVV10 single point with band energies, 5 runs (14 atoms, 3×3×3 k-mesh): from 14 s (bands at 65 k-points) to 38 s (bands at 320 k-points) on 16 vCPUs (AMD EPYC), summing to 2.0 min.", "BoltzTraP2, band interpolation and Boltzmann transport (14 atoms, 7 bands, 383 irreducible k-points): 7 s on 4 vCPUs (Intel Xeon).", "Together these used 33 vCPU-minutes."]}}